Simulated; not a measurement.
{"formula": "Ra2CdPoO6", "space_group": "Fm-3m", "property": "refractive index and optical absorption", "method": {"name": "r²SCAN by independent particles, moved to HSE06's gap, without excitons, local fields, phonons or spin–orbit coupling", "program": "dft"}, "notes": ["Optical spectrum by independent particles, in the DFT code with r²SCAN, without excitons, local fields, phonons or spin–orbit coupling. Every transition is moved up by 0.63 eV, which makes the least direct gap 0.78 eV, as in HSE06. That is also its band gap.", "The remaining notes are on the crystal's structure and ground state.", "Nearly all the compounds of Po and Ra from which the hull is built are copies of like elements' compounds, so a missing competing phase is likelier than usual.", "Without spin–orbit coupling, the gap in r²SCAN of a compound of Pb, Bi or Po can be far wider than the real one, as it is in PbTe and Bi₂Te₃."], "caution": "Some of these results are doubtful; see the notes after them.", "values": {"refractive_index_at_589_nm": null, "onset_of_direct_absorption_at_1_per_μm_eV": null}, "structure": {"cell": {"a": 8.636}, "sites": [["Ra", "8c", 0.25, 0.25, 0.25], ["Cd", "4a", 0, 0, 0], ["Po", "4b", 0.5, 0.5, 0.5], ["O", "24e", 0.2625, 0, 0]], "relaxed_in": "r²SCAN", "starting_structure": "a guess, made by putting other elements into another crystal's structure, with its cell estimated from like compounds, by learned potentials and a fit to DFT's volumes"}, "ground_state": {"method": "r²SCAN", "program": "dft", "energy_above_hull_meV_per_atom": 0, "magnetic_order": "none"}, "notes_on_the_results": {"notes": ["The unshifted direct gap is under 0.15 eV. The dipoles grow as one over that gap, and a shift doesn't shrink them, so the absorption near the edge can be far too high. So none of the figures in these notes is given as a value.", "The transition across r²SCAN's least direct gap, at Γ, is forbidden or nearly so: its Kane energy 2|p|²/m is under 0.01 eV. The first one at that point whose mean Kane energy is 1 eV or more lies 0.46 eV higher.", "Averaged over polarisations, absorption reaches 1 per μm (10⁴ cm⁻¹) at 1.23 eV, which is 0.45 eV above the band gap of 0.78 eV, and 10 per μm at 2.79 eV. At 589 nm (2.10 eV) it is 7.6 per μm. Direct absorption that is under 1 per μm, but can still matter in a thick piece, begins at the least direct gap of 0.78 eV.", "Up to 8 eV, the mean ε₂, smoothed by 0.1 eV, has peaks of 2.3 at 3.5 eV, 0.87 at 5.0 eV and 4.7 at 6.7 eV.", "With the ions held, the mean permittivity is 5.32 in the static limit, for a long-wave index of 2.31. At 589 nm the refractive index is 2.26. That photon's energy lies above the direct gap, so the index there is the real part of a complex one, and can change fast with the wavelength. The index doesn't rise from 656 nm to 486, where it is 2.30 and 2.22, so it has no Abbe number.", "Sunlight (AM1.5G) offers 56.0 mA/cm² above the band gap of 0.78 eV, of which a film 500 nm thick on a mirror, with no reflection at its front, absorbs 41.8. With only the radiative loss of a perfect absorber with that gap, the film's efficiency would be 18.7%.", "The shift exceeds the gap that it corrects, so the strength of the absorption near the edge is uncertain. With Po, spin–orbit coupling could lower the edge by anything from almost nothing to about 1.2 eV, and no value from this spectrum is corrected for that. If p, d or f levels of Po form a band edge, spin–orbit coupling mixes them, which can brighten a weak or forbidden transition, though not one that parity forbids."], "on_the_method": {"known_error": "Our tests don't cover a spectrum that fails its checks."}}, "run_times": {"this_property": ["HSE06 single point with band energies, 2 runs (10 atoms, 5×5×5 k-mesh): 40 s (bands at 2 k-points) and 46 s (bands at 3 k-points) on 16 vCPUs (Intel Xeon).", "r²SCAN single point with independent-particle optics, 2 runs (10 atoms, 6×6×6 k-mesh): 8 s (1 k-point for the optics, 23 empty bands) and 49 s (44 empty bands, k·p interpolation between the k-points) on 4 vCPUs (AMD EPYC).", "Together these used 27 vCPU-minutes."]}}